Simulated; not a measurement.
{"formula": "C15H13ClN2O2", "space_group": "Cc", "property": "relaxed structure and formation energy", "method": {"name": "r²SCAN+rVV10", "program": "dft", "known_error": "On molecular and organic crystals with hydrogen in our tests, none with a Hubbard U, it put 14 formation energies 0.1 eV per atom below their measured enthalpies, and made volumes 5% too small, on average. Its competing phases and elements may have used any of our builds. Put on one zero, their energies agreed within 0.13 meV per atom in nine of ten, but about one magnetic run in fifty ended in another state."}, "notes": ["The hull is built from a list of measured and predicted phases of these elements, in the same method. Most of those were relaxed by a learned potential and then loosely by DFT, which in a few left the potential's cell as it was.", "The formation energy leaves out zero-point energy, which matters with so much hydrogen, and in our tests those of compounds rich in N–H bonds lay 0.06 to 0.19 eV per atom below their measured enthalpies.", "The cohesive energy is relative to free atoms, and not to free molecules.", "An organic compound can lie far above the hull and still keep, since its bonds change only over high barriers.", "The groups are judged by their atoms' distances, and leave out bonds to metals.", "A label such as C1 counts that element's sites, in the structure's order.", "The formation energy is relative to graphite, H₂ molecules, O₂ molecules, N₂ molecules and Cl₂ molecules.", "Our list of phases has no other structure of this formula, so none was compared.", "In a crystal of molecules, the gap in r²SCAN+rVV10 was typically 35 to 45% narrower than by G₀W₀ in our tests."], "values": {"formation_energy_eV_per_atom": -0.132, "energy_above_hull_meV_per_atom": 256, "cohesive_energy_eV_per_atom": 5.06, "band_gap_eV": 2.49, "gap_is_direct": false, "least_direct_gap_eV": 2.56, "density_g_per_cm3": 1.49, "volume_Å3_per_atom": 9.76, "magnetic_order": "none", "covalent_groups_of_non_metals_per_formula_unit": {"C15H13ClN2O2": 1}, "dimensions_of_bonding": 0, "is_polar": true, "nearest_neighbours_Å": {"H–O": 0.99, "H–N": 1.02, "C–H": 1.08, "C–O": 1.25, "C–N": 1.29, "C–C": 1.38, "C–Cl": 1.74}, "neighbours": {"C1": "3 H at 1.09 Å and 1 C at 1.50 Å", "C2": "2 C at 1.39 and 1.40 Å (122° apart) and 1 Cl at 1.74 Å", "C3": "1 H at 1.09 Å, 1 N at 1.29 Å and 1 C at 1.45 Å (N–C–C 120°)", "C4, C5, C6, C8, C9, C12 and C14": "1 H at 1.08 to 1.09 Å and 2 C at 1.38 to 1.40 Å (C–C–C 119 to 122°)", "C7": "1 O at 1.25 Å, 1 N at 1.36 Å and 1 C at 1.46 Å", "C10": "1 O at 1.34 Å and 2 C at 1.40 and 1.41 Å", "C11, C13 and C15": "3 C at 1.39 to 1.50 Å", "H1, H2, H3, H5, H6, H7, H9, H10, H11, H12 and H13": "1 C at 1.08 to 1.09 Å", "H4": "1 N at 1.02 Å, facing 1 O at 2.27 Å (N–H···O 152°)", "H8": "1 O at 0.99 Å, facing 1 O at 1.72 Å (O–H···O 148°)", "O1": "1 C at 1.25 Å", "O2": "1 H at 0.99 Å and 1 C at 1.34 Å", "N1": "1 C at 1.29 Å and 1 N at 1.36 Å (C–N–N 115°)", "N2": "1 H at 1.02 Å, 1 C at 1.36 Å and 1 N at 1.36 Å (C–N–N 119°)", "Cl": "1 C at 1.74 Å"}, "lowest_mixture_of_other_formulas": [{"formula": "C", "share_of_atoms": 0.439}, {"formula": "NH3·H2O", "space_group": "Pbca", "share_of_atoms": 0.212, "formation_energy_eV_per_atom": -0.675}, {"formula": "NH4Cl", "space_group": "P-43m", "share_of_atoms": 0.182, "formation_energy_eV_per_atom": -0.706, "structure_is_from": "the Materials Project"}, {"formula": "H2O", "space_group": "R-3", "share_of_atoms": 0.091, "formation_energy_eV_per_atom": -1.067, "structure_is_from": "the Materials Project"}, {"formula": "CH4", "space_group": "I-43m", "share_of_atoms": 0.076, "formation_energy_eV_per_atom": -0.258, "structure_is_from": "the Materials Project"}], "energy_above_that_mixture_meV_per_atom": 256}, "structure": {"cell": {"a": 6.762, "b": 26.747, "c": 7.6, "beta": 110.37}, "sites": [["C", "4a", 0, 0.0301, 0], ["C", "4a", -0.0025, 0.4091, 0.5025], ["C", "4a", 0.0145, 0.322, 0.6195], ["C", "4a", 0.024, 0.1602, 0.2132], ["C", "4a", 0.0301, 0.1083, 0.1941], ["C", "4a", 0.4069, 0.1245, 0.6384], ["C", "4a", 0.4136, 0.3006, 0.2117], ["C", "4a", 0.4215, 0.0734, 0.6767], ["C", "4a", 0.4345, 0.1583, 0.7823], ["C", "4a", 0.4512, 0.3837, 0.3627], ["C", "4a", 0.4544, 0.3311, 0.3809], ["C", "4a", 0.4659, 0.0566, 0.8588], ["C", "4a", 0.4807, 0.1424, 0.9683], ["C", "4a", 0.489, 0.3099, 0.5573], ["C", "4a", 0.4951, 0.4144, 0.5217], ["H", "4a", 0.011, 0.0108, 0.1293], ["H", "4a", 0.0416, 0.1768, 0.3479], ["H", "4a", 0.0581, 0.0847, 0.3166], ["H", "4a", 0.1019, 0.2577, 0.8609], ["H", "4a", 0.0931, 0.3348, 0.7629], ["H", "4a", 0.1352, 0.0191, 0.9611], ["H", "4a", 0.3597, 0.4831, 0.3873], ["H", "4a", 0.3576, 0.3795, 0.1002], ["H", "4a", 0.3784, 0.1376, 0.497], ["H", "4a", 0.4014, 0.0466, 0.5651], ["H", "4a", 0.4259, 0.1982, 0.7559], ["H", "4a", 0.4801, 0.017, 0.8904], ["H", "4a", 0.4821, 0.2696, 0.5705], ["O", "4a", 0.3098, 0.3168, 0.0522], ["O", "4a", 0.4096, 0.4061, 0.1954], ["N", "4a", 0.4503, 0.2233, 0.0832], ["N", "4a", 0.4932, 0.2535, 0.2359], ["Cl", "4a", 0.0604, 0.4318, 0.7301]], "relaxed_in": "r²SCAN+rVV10", "before_relaxation": {"source": "a measured one from the Crystallography Open Database", "space_group": "Cc", "cell": {"a": 7.084, "b": 27.01, "c": 7.755, "beta": 111.23}, "sites": [["C", "4a", 0, 0.0336, 0], ["C", "4a", 0.0028, 0.4085, 0.5098], ["C", "4a", 0.0216, 0.3218, 0.6236], ["C", "4a", 0.0296, 0.1623, 0.2102], ["C", "4a", 0.0319, 0.1111, 0.1889], ["C", "4a", 0.4093, 0.1247, 0.6498], ["C", "4a", 0.4137, 0.2987, 0.2144], ["C", "4a", 0.4253, 0.0744, 0.6923], ["C", "4a", 0.4392, 0.1583, 0.7924], ["C", "4a", 0.4546, 0.3812, 0.3647], ["C", "4a", 0.4581, 0.3287, 0.3828], ["C", "4a", 0.4694, 0.0581, 0.8652], ["C", "4a", 0.4861, 0.1425, 0.9741], ["C", "4a", 0.4931, 0.3081, 0.5562], ["C", "4a", 0.495, 0.4111, 0.5222], ["H", "4a", 0.0307, 0.018, 0.1183], ["H", "4a", 0.0523, 0.1762, 0.3256], ["H", "4a", 0.0598, 0.0912, 0.2931], ["H", "4a", 0.076, 0.2572, 0.8478], ["H", "4a", 0.0935, 0.3312, 0.7452], ["H", "4a", 0.102, 0.0251, 0.9507], ["H", "4a", 0.3703, 0.4776, 0.417], ["H", "4a", 0.3713, 0.3826, 0.1165], ["H", "4a", 0.3793, 0.1355, 0.5288], ["H", "4a", 0.4048, 0.0515, 0.5976], ["H", "4a", 0.4278, 0.192, 0.7663], ["H", "4a", 0.4779, 0.0243, 0.889], ["H", "4a", 0.4918, 0.2738, 0.5685], ["O", "4a", 0.3096, 0.3139, 0.0589], ["O", "4a", 0.4102, 0.4034, 0.1988], ["N", "4a", 0.4545, 0.222, 0.0878], ["N", "4a", 0.498, 0.2525, 0.2399], ["Cl", "4a", 0.0645, 0.4305, 0.733]]}}, "measured": ["Measured at 298 K: a = 7.084 Å, b = 27.010 Å, c = 7.755 Å and β = 111.23° (Han and Zhao, Acta Crystallographica E, 2010; COD 2225858). The relaxed volume is 6.8% smaller. In the measured cell, the relaxed fractional coordinates put every atom but H within 0.11 Å of its measured place, and every H within 0.30 Å. A measured place of H is often rough, above all where it was found with X-rays, which hardly see H and put it too near the atom that it is bonded to."], "notes_on_the_results": {"notes": ["DFT reaches this structure both by itself and after a learned potential has taken the relaxation's first steps. No distortion of lower symmetry was looked for, except any that an order of spins or orbitals brings, so the crystal may be unstable against one.", "Its volume ends 7% smaller than in the measured structure from which it began. The calculation leaves out thermal and zero-point expansion.", "The strongest bonds, judged by their lengths, form separate C₁₅H₁₃O₂N₂Cl groups, and the shortest contact between those is H–O at 2.23 Å. Between atoms other than H it is C–N at 3.18 Å.", "No moments survive from a start with parallel spins.", "The band gap is indirect, from the zone-boundary point k = (0, 1, 0) to a point near k = (0.52, 1, −0.22). The least direct gap lies at the zone-boundary point k = (0, 1, 0). Here k is in the reciprocal axes of the conventional cell."]}, "run_times": {"relaxation_and_ground_state": ["The learned potential PET-MAD, first guess at the structure, which DFT may not use (66 atoms): 41 s on 4 vCPUs (AMD EPYC).", "r²SCAN+rVV10 single point, 2 runs (66 atoms, 15 k-points, spin-polarised): 30 s each on 16 vCPUs (Intel Xeon).", "r²SCAN+rVV10 relaxation, 5 runs (66 atoms): from 19 s (15 k-points, 2 steps) to 65 s (15 k-points, 15 steps) on 16 vCPUs, summing to 3.1 min.", "r²SCAN+rVV10 single point with band energies, 2 runs (66 atoms, 15 k-points): 31 s (bands at 22 k-points) and 45 s (bands at 54 k-points) on 16 vCPUs (Intel Xeon).", "Together these used 89 vCPU-minutes."]}}